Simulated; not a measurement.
{"formula": "Ti2O3", "space_group": "R-3c", "property": "sound speeds, the Debye temperature, and rough estimates of the thermal conductivity", "method": {"name": "Christoffel's equation for sound, starting from the crystal as relaxed in vdW-DF2", "program": "VASP 6.6.1", "run_in": "vdW-DF2", "by_quantity": ["Debye temperature, longitudinal speed of sound, transverse speed of sound: vdW-DF2, from the elastic constants"], "in_general": "The elastic constants, from strained cells in the ground state's own method, give the speeds and the Debye temperature. Cahill's model gives the conductivity of a glass, and Slack's formula a rough one for the crystal, with no scattering calculated and the anharmonicity guessed from Poisson's ratio. In our test on 51 measured crystals, with r²SCAN's elastic constants, Slack's was typically off by a factor of 2.6, either way. The ground state's own program gives the stresses. Our own scripts fit the elastic constants to them, and apply the published formulas."}, "values": {"longitudinal_sound_speed_of_a_polycrystal_in_km/s": 8.44, "shear_sound_speed_of_a_polycrystal_in_km/s": 4.39, "Debye_mean_of_the_sound_speeds_in_km/s": 4.91, "highest_sound_speed_in_any_direction_in_km/s": 8.59, "lowest_sound_speed_in_any_direction_in_km/s": 4.08, "acoustic_impedance_of_a_polycrystal_in_MRayl": 36.6, "Debye_temperature_from_the_elastic_constants_in_K": 657, "least_lattice_thermal_conductivity_at_300_K_by_Cahill's_model_in_W/(m_K)": 1.42, "lattice_thermal_conductivity_at_300_K_by_Slack's_formula_in_W/(m_K)": null}, "structure": {"cell": {"a": 5.199, "c": 14.125}, "sites": [["Ti", "12c", 0, 0, 0.1539], ["O", "18e", 0.3132, 0, 0.25]], "relaxed_in": "vdW-DF2", "starting_structure": "a measured one from the Crystallography Open Database"}, "notes_on_the_results": {"notes": ["Sound, from the elastic constants by VASP's vdW-DF2: in a polycrystal 8.44 km/s lengthwise and 4.39 in shear, from a bulk modulus of 197 GPa, a shear modulus of 83.5 GPa and a density of 4.33 g/cm³. Its acoustic impedance is 36.6 MRayl.", "The three waves' speeds in km/s are 8.52, 4.57 and 4.45 along a; 7.96, 4.53 and 4.53 along c. Over all directions they range from 4.08 to 8.59.", "Debye temperature: 657 K, from a mean speed of 4.91 km/s, which is over the single crystal's directions and weights the slowest waves most.", "Cahill's model gives 1.42 W/(m K) at 300 K for the conductivity that its lattice would have as a glass, which is roughly the least that it could have.", "In vdW-DF2 it is a metal, whose electrons carry and scatter heat, so Slack's estimate is left out."]}, "run_times": {"this_calculation": ["The learned potential PET-OMat, finite-difference Hessian to precondition DFT's relaxation, 4 runs (10 atoms): 10 to 12 s each on 4 vCPUs (Intel Xeon), summing to 45 s.", "VASP, vdW-DF2 relaxation in a fixed cell for the elastic constants, 4 runs (10 atoms, 11×11×11 k-mesh): from 26 min (4 steps) to 32 min (5 steps) on 16 vCPUs (AMD EPYC), summing to 1.9 h.", "Together these used 30 vCPU-hours."]}}